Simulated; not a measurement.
{"formula": "Ni4Rh", "space_group": "I4/mmm", "property": "Bader charges", "method": {"name": "r²SCAN, with Bader's analysis of the density", "program": "our DFT code", "known_error": "In our tests on over 100 crystals, our DFT code's and VASP's mean charges of an element differed by 0.01 e in the median, and by about 0.3 e at most, in perchlorates, where our DFT code's match a calculation with all the electrons."}, "notes": ["Sites are numbered by element in the order of the structure's list, and are given only where an element's atoms differ by 0.05 e or more.", "A Bader charge is not an oxidation state: in a salt it's usually smaller, and in an alloy it also counts how the atoms share the space.", "Our own script averages the atoms' charges, and gives any maximum of the density on a bond between two like atoms of a non-metal or metalloid to those atoms.", "Electrons between the atoms, as in an electride, count as an atom's unless the density has a maximum there.", "The remaining notes are on the crystal's structure and ground state.", "r²SCAN can give a metal moments that are too large, or that the real one lacks, and can choose the wrong order."], "caution": "The crystal's structure or ground state is in some doubt; see the notes after the results.", "structure": {"cell": {"a": 2.545, "c": 17.491}, "sites": [["Ni", "4e", 0, 0, 0.2025], ["Ni", "4e", 0, 0, 0.394], ["Rh", "2a", 0, 0, 0]], "relaxed_in": "r²SCAN", "starting_structure": "a calculated one from the Alexandria database"}, "values": {"mean_charges_e": {"Ni": 0.04, "Rh": -0.17}, "charges_of_unlike_sites_e": {"Ni1": 0.0, "Ni2": 0.09}, "mean_basin_volumes_Å3": {"Ni": 10.7, "Rh": 13.8}}, "ground_state": {"method": "r²SCAN", "program": "our DFT code", "energy_above_hull_meV_per_atom": 30, "magnetic_order": "ferromagnetic"}, "notes_on_the_results": {"notes": ["The remaining notes are on the crystal's structure and ground state.", "The crystal lies 30 meV per atom above another structure of this formula, one from Alexandria in space group I4/m.", "The ground state leaves out spin–orbit coupling, which is strong on Rh, and can change or remove the moments, and with them the order and any gap."]}, "run_times": {"this_property": ["Our DFT code, r²SCAN single point with Bader charges (5 atoms, 1,600 k-points, spin-polarised): 83 s on 4 vCPUs (Intel Xeon)."]}}